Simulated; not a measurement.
{"subject": "A step of wet etching: the Si–Si bond of Si(SiH₃)F₂–SiH₃, attacked in water by OH⁻ with N(CH₃)₄⁺, with 3 further water molecules", "context": "The cluster is a free molecule that stands for one site of silicon, with no lattice to hold it. The etchant is met in concentrated TMAH. Clusters and etchants are crossed systematically, so this needn't be a workable etch, and one step's rate isn't a film's etch rate.", "cluster_smiles": "F[Si:1](F)([SiH3])[SiH3:2]", "etchant_smiles": "[OH-:3].C[N+](C)(C)C", "numbered_atoms": "1 is the centre, 2 leaves it, and 3 or an atom like it attacks. Protons on N, O, S and halogens are free to move, so the names are of the starting forms.", "total_charge": 0, "method": {"search": "A learned potential (OrbMol-v2), with a correction for the solvent that we fitted to DFT, searched at random for the complexes, intermediates and saddles, with protons passing directly or by way of the other molecules. It kept only paths on which the named etchant breaks the named bond, though a water may bind the centre too, and which leave the cluster's other bonds whole. So an attack by another of the molecules, on another bond or on a capping group may be faster. Most of that search ran on a quicker network that we taught to copy the potential, which then refined the lowest. All structures are closed shells, so no path by way of radicals, or of the solid's own electrons and holes, was searched.", "structures_and_vibrations": "B3LYP-D4 in PySCF, in a C-PCM continuum of water with SMD's radii (but at least 2 Å for metals), then converged the lowest candidates, followed each saddle downhill to both its ends by relaxations in short steps, and gave the vibrations, by differences of its forces. Its basis is def2-SVP on H to F, and def2-TZVP on heavier atoms without the main groups' f functions, with diffuse functions on N, chalcogens and halogens. Every structure, vibration and energy here is from DFT or beyond. ", "energies": "Final energies are single points by PySCF, in the def2-TZVPD basis with density fitting, in SMD's continuum of water at 25 °C, with SMD18's radii for Br and I and at least 2 Å for each metal. Elements past Kr have def2's scalar-relativistic core potentials, and there is no other relativity, no spin–orbit coupling and no counterpoise correction. The second continuum is C-PCM, with 1.2 times the van der Waals radii (1.32 Å for H, and at least 2.4 Å for metals) and no surface tensions. The values in a vacuum are on the same structures. There most ions with two or more negative charges don't bind their last electrons, which only the basis holds in. CCSD(T) is a composite estimate of its basis limit in a vacuum, with ωB97M-V's solvation energy added: Hartree–Fock in quadruple zeta, MP2's correlation extrapolated from triple and quadruple zeta (both by PySCF), and Psi4's DLPNO-CCSD(T) less its local MP2 in triple zeta, with its normal cut-offs, but for a tight one on pairs and looser ones on triples. The bases are jun-cc-pV(n+d)Z for H, B to F and Al to Cl, cc-pwCVnZ for the d block, and aug-cc-pwCVnZ less its highest diffuse shell for the heavier p block, with core potentials from Cu on. The d block's outer cores and the heavier p block's d shells are correlated, and other cores are frozen. On 14 small reactions of ours, the local approximation was 0.014 eV (0.6% of their mean size) from canonical CCSD(T) on average, and at most 0.04 eV (3%), and bound every complex a little too weakly.", "charges_and_bond_orders": "Charges, Wiberg's bond orders (both in intrinsic atomic orbitals) and frontier levels are ωB97M-V's in SMD. Atoms are numbered by their lines in that point's own structure, and angles are in degrees.", "free_energies": "A free energy adds to each method's energy the zero-point and thermal terms of a rigid rotor and harmonic oscillator, with Grimme's free-rotor entropy for soft modes, at 1 mol/L. Each state is the lowest arrangement that was found for it, with no symmetry number or entropy of conformers, so values are for one bond. Changes of conformer and of hydrogen bonds, the moves of protons away from an intermediate's centre or within the reactants' and products' complexes, and a metal's uptake of water are all taken to be fast.", "barriers_and_rates": "The barrier is the largest rise in free energy along the path, from the separate reactants, their complex, or any intermediate that is reached before that rise's top. B3LYP-D4, with estimated thermal terms, judges which minima off the path are so reached. But where such a minimum seemed deep enough to raise the barrier, and its way in lay within about 30 kJ/mol of that top, ωB97M-V at 25 °C settles it for all methods. Every method's barrier is along the path that is lowest by ωB97M-V, which needn't be its own lowest. Rates are Eyring's, with no tunnelling or recrossing. The continuum is that of pure water at 25 °C at every temperature, which is a rough stand-in for a hot or concentrated bath, and its own entropy is counted in the energy. Bringing molecules together costs a gas's entropy here, so a barrier from the separate reactants probably grows too fast with temperature, by roughly 15 kJ/mol in 100 K, and these rates give no reliable activation energy."}, "known_errors": "These calculations missed their check against measurements, in every method. On 31 measured rates of molecules in water, ωB97M-V's barriers are 13 kJ/mol (17%) off on average, which is over a hundredfold in rate. It orders 49 of 53 clearly different pairs of molecules' rates rightly, but its differences are about as far off as the measured ones are large. Against 19 etch rates of Si, Ge and their compounds, each taken as one site's barrier, it's 27 kJ/mol (30%) off, and orders only 16 of 21 clear pairs rightly, so it doesn't predict selectivities. Its 22 activation energies are 30 kJ/mol (51%) too low on average. No molecule tested an oxidation, fluoride's attack on Si, or any bond of Si or Ge but Si–O, and nothing tested HfO₂, ZrO₂, a low-k film or any III–V compound but AlN. For Si–Si and Si–H bonds, ωB97M-V's barriers are 4 kJ/mol (5%) off on average against five etch rates of silicon, in baths with no oxidant. Water's own path also runs in such a bath, so a barrier above water's doesn't mean that this etchant slows the step. In our own tests, three new searches in place of the one, with an earlier and less thorough way of following them up, moved 102 barriers by 4 kJ/mol (6%) on average, 13 of them by over 10, and by at most 26. Converging and vibrating the structures again in a triple-zeta basis on every atom moved 21 smaller cases' barriers by 1.2 kJ/mol (1.4%) on average, and by at most 4. The forces leave out the grid's response. Adding it, on a finer grid, moved 34 structures' free energies by 0.3 kJ/mol on average (0.4% of a typical barrier), and by at most 3.", "separate_reactants": {"about": "The zero of every level is the cluster alone at 1 mol/L, and the etchant together with its waters at 1 mol/L, each in the continuum. That leaves out the coming together of C₄H₁₂N⁺ and OH⁻ from a dilute bath, whose free energy is +6 kJ/mol by ωB97M-V at 1 mol/L, from three waters round each.", "cluster": {"centre": "Si2", "centre's_charge": 1.17, "centre's_neighbours": [{"atoms": "Si2–Si5", "group": "SiH₃, which leaves", "length_ang": 2.356, "bond_order": 0.94, "charge": 0.35}, {"atoms": "Si2–F1", "group": "F", "length_ang": 1.63, "bond_order": 0.62, "charge": -0.58, "hydrogen_bonds_accepted": 0, "angle_from_the_leaving_atom": 108}, {"atoms": "Si2–F3", "group": "F", "length_ang": 1.63, "bond_order": 0.62, "charge": -0.58, "hydrogen_bonds_accepted": 0, "angle_from_the_leaving_atom": 108}, {"atoms": "Si2–Si4", "group": "SiH₃", "length_ang": 2.356, "bond_order": 0.94, "charge": 0.35, "angle_from_the_leaving_atom": 120}], "highest_filled_eV": -9.652, "lowest_empty_eV": 0.825}, "etchant_with_its_waters": {"molecules": "C₄H₁₂N⁺ + OH⁻ + 3 H₂O", "highest_filled_eV": -9.823}}, "mechanism": "associative: the centre takes a new group, and the bond breaks afterwards", "lowest_path_found": [{"point": "saddle 1", "what": "Between the two ends of its descents, Si2–O13 forms, H34 moves from O12 to O14 and H36 moves from O13 to O12.", "unstable_mode_per_cm": "495i", "that_mode_mostly_changes": ["O14–H34", "O12–H34"], "free_energy_at_25_C_kJ_per_mol": {"ωB97M-V": 20.6, "PBE0-D3(BJ)": 21.3, "r²SCAN-D4": 19.3, "LC-ωPBE-D3(BJ)": 19.3, "ωB97M-V in C-PCM": 22.3}, "energy_without_thermal_terms_by_ωB97M-V_kJ_per_mol": -30.9, "centre": "Si2", "centre's_charge": 1.15, "centre's_neighbours": [{"atoms": "Si2–Si5", "group": "SiH₃, which leaves", "length_ang": 2.345, "bond_order": 0.94, "charge": 0.33}, {"atoms": "Si2–F1", "group": "F", "length_ang": 1.676, "bond_order": 0.54, "charge": -0.62, "hydrogen_bonds_accepted": 0, "angle_from_the_leaving_atom": 100}, {"atoms": "Si2–F3", "group": "F", "length_ang": 1.641, "bond_order": 0.6, "charge": -0.59, "hydrogen_bonds_accepted": 0, "angle_from_the_leaving_atom": 113}, {"atoms": "Si2–Si4", "group": "SiH₃", "length_ang": 2.345, "bond_order": 0.94, "charge": 0.34, "angle_from_the_leaving_atom": 126}, {"atoms": "Si2–O13", "group": "OH₂", "length_ang": 2.279, "bond_order": 0.21, "charge": -0.77, "hydrogen_bonds_accepted": 0, "angle_from_the_leaving_atom": 83}], "other_changing_bonds": [{"atoms": "O12–H34", "length_ang": 1.143, "bond_order": 0.5}, {"atoms": "O12–H36", "length_ang": 1.53, "bond_order": 0.2}, {"atoms": "O13–H36", "length_ang": 1.031, "bond_order": 0.65}, {"atoms": "O14–H34", "length_ang": 1.297, "bond_order": 0.37}], "other_imaginary_modes_counted_as_real_per_cm": ["15i"]}, {"point": "intermediate 1", "what": "an adduct", "molecules": "Si₃H₇OF₂⁻ + C₄H₁₂N⁺ + 3 H₂O", "free_energy_at_25_C_kJ_per_mol": {"ωB97M-V": -60.9, "PBE0-D3(BJ)": -51.3, "r²SCAN-D4": -53.0, "LC-ωPBE-D3(BJ)": -56.0, "ωB97M-V in C-PCM": -64.1}, "energy_without_thermal_terms_by_ωB97M-V_kJ_per_mol": -134.9, "centre": "Si2", "centre's_charge": 1.19, "centre's_neighbours": [{"atoms": "Si2–Si5", "group": "SiH₃, which leaves", "length_ang": 2.363, "bond_order": 0.9, "charge": 0.27}, {"atoms": "Si2–F1", "group": "F", "length_ang": 1.833, "bond_order": 0.38, "charge": -0.64, "hydrogen_bonds_accepted": 1, "angle_from_the_leaving_atom": 90}, {"atoms": "Si2–F3", "group": "F", "length_ang": 1.75, "bond_order": 0.44, "charge": -0.67, "hydrogen_bonds_accepted": 0, "angle_from_the_leaving_atom": 89}, {"atoms": "Si2–Si4", "group": "SiH₃", "length_ang": 2.359, "bond_order": 0.9, "charge": 0.29, "angle_from_the_leaving_atom": 120}, {"atoms": "Si2–O14", "group": "OH", "length_ang": 1.674, "bond_order": 0.73, "charge": -0.93, "hydrogen_bonds_accepted": 0, "angle_from_the_leaving_atom": 121}]}, {"point": "saddle 2", "what": "Between the two ends of its descents, Si2–Si5 breaks and H38 moves from O14 to Si5.", "unstable_mode_per_cm": "70i", "that_mode_mostly_changes": ["Si2–Si5", "Si5–H38"], "free_energy_at_25_C_kJ_per_mol": {"ωB97M-V": -19.8, "PBE0-D3(BJ)": -9.2, "r²SCAN-D4": -9.2, "LC-ωPBE-D3(BJ)": 0.3, "ωB97M-V in C-PCM": -27.7}, "energy_without_thermal_terms_by_ωB97M-V_kJ_per_mol": -80.9, "centre": "Si2", "centre's_charge": 1.58, "centre's_neighbours": [{"atoms": "Si2–Si5", "group": "SiH₃, which leaves", "length_ang": 3.474, "bond_order": 0.12, "charge": -0.28}, {"atoms": "Si2–F1", "group": "F", "length_ang": 1.631, "bond_order": 0.6, "charge": -0.58, "hydrogen_bonds_accepted": 1, "angle_from_the_leaving_atom": 173}, {"atoms": "Si2–F3", "group": "F", "length_ang": 1.618, "bond_order": 0.62, "charge": -0.58, "hydrogen_bonds_accepted": 0, "angle_from_the_leaving_atom": 84}, {"atoms": "Si2–Si4", "group": "SiH₃", "length_ang": 2.327, "bond_order": 0.93, "charge": 0.32, "angle_from_the_leaving_atom": 74}, {"atoms": "Si2–O14", "group": "OH", "length_ang": 1.64, "bond_order": 0.75, "charge": -0.89, "hydrogen_bonds_accepted": 1, "angle_from_the_leaving_atom": 72}], "other_changing_bonds": [{"atoms": "Si5–H38", "length_ang": 2.486, "bond_order": 0.09}], "other_imaginary_modes_counted_as_real_per_cm": ["63i"]}, {"point": "the products' complex", "molecules": "Si₂H₅O₂F₂⁻ + C₄H₁₂N⁺ + SiH₄ + 2 H₂O", "free_energy_at_25_C_kJ_per_mol": {"ωB97M-V": -176.3, "PBE0-D3(BJ)": -144.3, "r²SCAN-D4": -160.2, "LC-ωPBE-D3(BJ)": -160.0, "ωB97M-V in C-PCM": -184.4}, "energy_without_thermal_terms_by_ωB97M-V_kJ_per_mol": -246.5, "centre": "Si2", "centre's_charge": 1.59, "centre's_neighbours": [{"atoms": "Si2–Si5", "group": "SiH₄, which leaves", "length_ang": 4.239, "bond_order": 0, "charge": 0.58}, {"atoms": "Si2–F1", "group": "F", "length_ang": 1.714, "bond_order": 0.47, "charge": -0.64, "hydrogen_bonds_accepted": 0}, {"atoms": "Si2–F3", "group": "F", "length_ang": 1.762, "bond_order": 0.45, "charge": -0.67, "hydrogen_bonds_accepted": 0}, {"atoms": "Si2–Si4", "group": "SiH₃", "length_ang": 2.351, "bond_order": 0.87, "charge": 0.25}, {"atoms": "Si2–O12", "group": "OH", "length_ang": 1.691, "bond_order": 0.68, "charge": -0.88, "hydrogen_bonds_accepted": 1}, {"atoms": "Si2–O14", "group": "OH", "length_ang": 1.693, "bond_order": 0.68, "charge": -0.88, "hydrogen_bonds_accepted": 1}]}], "barrier": {"at_25_C_kJ_per_mol": {"ωB97M-V": 41.2, "PBE0-D3(BJ)": 42.1, "r²SCAN-D4": 43.8, "LC-ωPBE-D3(BJ)": 56.3, "ωB97M-V in C-PCM": 36.4}, "range_over_the_methods_kJ_per_mol": 19.9, "that_range_as_percent_of_ωB97M-V's_barrier": 48, "by_ωB97M-V_it_runs": "from intermediate 1 to saddle 2", "its_parts_by_ωB97M-V_kJ_per_mol": {"energy_in_a_vacuum": 17.0, "the_continuum": 37.0, "zero_point_energy": -8.6, "thermal_enthalpy": 1.9, "minus_T_times_entropy": -6.1}, "the_same_rise_by_the_structures'_B3LYP-D4_kJ_per_mol": 50.8}, "rates": [{"celsius": 25, "barrier_by_ωB97M-V_kJ_per_mol": 41.2, "log10_of_the_rate_per_second_with_1_mol_per_L_of_etchant_with_its_parts_together": {"ωB97M-V": 5.6, "PBE0-D3(BJ)": 5.4, "r²SCAN-D4": 5.1, "LC-ωPBE-D3(BJ)": 2.9, "ωB97M-V in C-PCM": 6.4}}, {"celsius": 80, "barrier_by_ωB97M-V_kJ_per_mol": 40.4, "log10_of_the_rate_per_second_with_1_mol_per_L_of_etchant_with_its_parts_together": {"ωB97M-V": 6.9, "PBE0-D3(BJ)": 6.8, "r²SCAN-D4": 6.5, "LC-ωPBE-D3(BJ)": 4.6, "ωB97M-V in C-PCM": 7.6}}], "no_reactants'_complex": "By ωB97M-V at 25 °C, the lowest that was found lies above both the separate reactants and a saddle or held point that leads on from it, so it's left out, and the path starts from the separate reactants.", "net_reaction": {"about": "That bond's reaction with the neutral reagent, between separate molecules in the continuum with no explicit water, each at 1 mol/L but for water, which is pure. Against eight measured equilibria, ωB97M-V's net reactions are 28 kJ/mol (109%) too favourable for the four in which HF replaces a borate's OH, and 6 (47%) off on average for the rest.", "smiles": "F[Si](F)([SiH3])[SiH3] + O >> O[Si](F)(F)[SiH3] + [SiH4]", "free_energy_at_25_C_kJ_per_mol": {"ωB97M-V": -133.8, "PBE0-D3(BJ)": -112.8, "r²SCAN-D4": -127.5, "LC-ωPBE-D3(BJ)": -120.1, "CCSD(T)": -129.5, "ωB97M-V in C-PCM": -138.4}, "energy_without_thermal_terms_by_ωB97M-V_kJ_per_mol": -118.2}, "other_saddles_or_held_points": {"about": "These are the structures' own B3LYP-D4 energies, with no thermal terms, above the separate reactants. None is on the paths above.", "list": [{"between": ["the reactants' complex", "an adduct"], "is_a_saddle": false, "energy_kJ_per_mol": -21.9, "changing_bonds_ang": ["Si–O 3.37"]}, {"between": ["the products' complex", "an intermediate with the bond broken and a new group on the centre"], "is_a_saddle": true, "energy_kJ_per_mol": -18.0, "changing_bonds_ang": ["Si–H 5.31"]}]}, "starts_in_the_search": 7829, "series": ["Si–SiH₃, with F or SiH₃ on the centre, in which what changes is the number of SiH₃ groups on the centre", "Si(SiH₃)–SiH₃, with H or F on the centre, in which what changes is the number of F groups on the centre", "Si(SiH₃)–SiH₃, with OH or F on the centre, in which what changes is the number of F groups on the centre", "MF₂ with two M′H₃ groups, one of which leaves, in which what changes is the elements M and M′", "Si(SiH₃)F₂–SiH₃ with each etchant"], "structures_ang": {"the separate cluster": ["F 0.910 0.989 1.767", "Si 0.670 0.075 0.439", "F 2.112 -0.649 0.212", "Si 0.292 1.518 -1.384", "Si -0.909 -1.588 0.980", "H 1.452 2.432 -1.536", "H -0.944 2.298 -1.127", "H 0.124 0.700 -2.611", "H -2.196 -0.929 1.316", "H -0.420 -2.374 2.141", "H -1.090 -2.474 -0.197"], "saddle 1": ["F 1.894 2.846 0.331", "Si 0.889 2.644 -0.995", "F 1.167 4.128 -1.640", "Si 2.006 0.915 -2.118", "Si -1.193 2.481 0.074", "O -3.072 -1.507 0.156", "C 1.489 -2.626 2.571", "N 0.899 -1.388 1.966", "C 1.899 -0.274 2.034", "C -0.334 -1.000 2.725", "C 0.539 -1.654 0.535", "O -2.190 0.721 -3.269", "O -0.375 2.486 -2.886", "O -1.856 -1.435 -2.179", "H 1.051 -0.141 -2.534", "H 2.663 1.470 -3.332", "H 3.054 0.293 -1.265", "H -1.768 1.135 -0.161", "H -1.070 2.683 1.543", "H -2.130 3.501 -0.467", "H -2.563 -0.894 0.706", "H 0.744 -3.429 2.517", "H 1.748 -2.414 3.615", "H 2.386 -2.897 2.002", "H 2.790 -0.571 1.469", "H 2.153 -0.098 3.086", "H 1.454 0.624 1.594", "H -0.753 -0.095 2.269", "H -0.055 -0.808 3.768", "H -1.054 -1.824 2.666", "H -0.178 -2.482 0.504", "H 1.453 -1.915 -0.010", "H 0.086 -0.750 0.116", "H -2.048 -0.293 -2.763", "H -3.039 1.062 -2.951", "H -1.111 1.776 -3.018", "H -0.763 3.335 -3.147", "H -2.606 -1.485 -0.742", "H -2.207 -2.118 -2.768"], "intermediate 1": ["F 0.463 -1.602 -2.132", "Si 1.526 -2.073 -0.715", "F 2.590 -2.523 0.600", "Si 1.967 -4.039 -1.940", "Si 2.841 -0.139 -1.055", "O -2.952 0.657 -1.588", "C -0.548 2.949 2.491", "N -0.481 1.617 1.808", "C -0.176 1.816 0.354", "C -1.796 0.913 1.952", "C 0.600 0.786 2.435", "O -2.427 -1.798 -0.472", "O -0.626 0.670 -3.014", "O 0.214 -2.053 0.326", "H 2.668 -3.726 -3.221", "H 0.704 -4.737 -2.324", "H 2.813 -5.051 -1.240", "H 2.235 0.906 -1.929", "H 3.212 0.535 0.224", "H 4.133 -0.522 -1.703", "H -2.894 1.311 -0.874", "H -1.345 3.540 2.024", "H -0.767 2.785 3.553", "H 0.420 3.450 2.374", "H -0.968 2.433 -0.087", "H 0.794 2.318 0.267", "H -0.149 0.836 -0.132", "H -1.727 -0.061 1.455", "H -2.573 1.528 1.481", "H -2.006 0.784 3.020", "H 0.640 -0.177 1.914", "H 0.357 0.644 3.494", "H 1.552 1.319 2.327", "H -2.651 -0.924 -0.879", "H -2.108 0.758 -2.097", "H -0.186 -0.147 -2.680", "H -0.008 1.385 -2.799", "H -0.674 -1.913 -0.075", "H -2.665 -2.453 -1.145"], "saddle 2": ["F 3.317 -0.508 1.905", "Si 3.017 0.057 0.405", "F 4.433 0.758 0.057", "Si 2.560 -1.733 -1.011", "Si 2.014 1.433 -2.623", "O 0.132 1.180 2.884", "C -3.654 0.233 -0.534", "N -2.169 0.425 -0.574", "C -1.834 1.832 -0.181", "C -1.667 0.164 -1.962", "C -1.515 -0.532 0.377", "O 0.124 -3.303 1.662", "O 0.960 -1.390 3.475", "O 1.869 1.190 0.707", "H 2.962 -3.012 -0.359", "H 1.109 -1.772 -1.294", "H 3.338 -1.577 -2.262", "H 1.302 2.696 -3.098", "H 1.446 0.481 -3.666", "H 3.359 1.695 -3.289", "H 0.474 1.810 3.536", "H -3.880 -0.800 -0.825", "H -4.003 0.427 0.488", "H -4.116 0.938 -1.236", "H -0.747 1.957 -0.229", "H -2.328 2.515 -0.883", "H -2.194 2.004 0.840", "H -2.151 0.871 -2.646", "H -1.917 -0.867 -2.235", "H -0.580 0.309 -1.969", "H -1.758 -1.553 0.065", "H -1.896 -0.337 1.386", "H -0.433 -0.371 0.343", "H 0.370 -2.602 2.312", "H 0.724 1.277 2.105", "H 0.606 -0.482 3.310", "H 1.898 -1.314 3.237", "H 1.566 1.524 -0.179", "H -0.739 -3.623 1.962"], "the products' complex": ["F -0.454 0.601 1.061", "Si 0.996 0.758 1.962", "F 2.471 0.911 2.912", "Si 1.936 2.274 0.430", "Si -2.332 3.008 0.606", "O -1.075 -2.349 2.541", "C 0.365 -1.776 -3.754", "N 0.338 -1.358 -2.315", "C -0.257 -2.457 -1.486", "C 1.736 -1.083 -1.847", "C -0.493 -0.118 -2.168", "O 1.237 -0.909 1.818", "O -2.259 -0.061 3.749", "O 0.081 1.289 3.284", "H 3.284 1.817 -0.020", "H 1.135 2.512 -0.803", "H 2.146 3.607 1.068", "H -2.143 2.291 -0.676", "H -2.942 2.113 1.617", "H -3.257 4.149 0.373", "H -0.244 -1.912 2.250", "H 0.970 -2.687 -3.843", "H -0.664 -1.966 -4.080", "H 0.808 -0.964 -4.344", "H 0.364 -3.354 -1.599", "H -1.275 -2.649 -1.844", "H -0.274 -2.133 -0.439", "H 2.145 -0.256 -2.438", "H 2.335 -1.990 -1.990", "H 1.700 -0.818 -0.785", "H -0.497 0.174 -1.112", "H -1.510 -0.342 -2.511", "H -0.048 0.672 -2.783", "H -1.441 0.475 3.601", "H -1.042 3.545 1.097", "H 2.041 -1.218 2.262", "H -2.922 0.348 3.173", "H -1.576 -1.618 2.965", "H 0.613 1.476 4.072"]}, "run_times": ["search by a learned potential (OrbMol-v2) plus a model of solvation (39 atoms): 746 s on 32 vCPUs (AMD EPYC).", "convergence of saddles, with the descents to their ends, by B3LYP-D4 in C-PCM water, in PySCF, 6 runs (39 atoms): 1,176 to 2,818 s each on 16 vCPUs (AMD EPYC, Intel Xeon).", "relaxation of the lowest candidates by B3LYP-D4 in C-PCM water, in PySCF, 4 runs (39 atoms): 273 to 1,132 s each on 16 vCPUs (AMD EPYC, Intel Xeon).", "vibrations by B3LYP-D4 in C-PCM water, in PySCF, 5 runs (39 atoms): 1,214 to 1,669 s each on 32 vCPUs (AMD EPYC).", "search by a learned potential (OrbMol-v2) plus a model of solvation, 2 runs (11 to 28 atoms): 17 to 2,044 s each on 16 vCPUs (AMD EPYC).", "relaxation of the lowest candidates by B3LYP-D4 in C-PCM water, in PySCF, 4 runs (3 to 11 atoms): 15 to 61 s each on 4 vCPUs (AMD EPYC).", "vibrations by B3LYP-D4 in C-PCM water, in PySCF, 4 runs (3 to 11 atoms): 7 to 132 s each on 4 vCPUs (AMD EPYC).", "relaxation of the lowest candidates by B3LYP-D4 in C-PCM water, in PySCF (28 atoms): 419 s on 8 vCPUs (AMD EPYC).", "vibrations by B3LYP-D4 in C-PCM water, in PySCF (28 atoms): 659 s on 16 vCPUs (AMD EPYC).", "search by a learned potential (OrbMol-v2) plus a model of solvation, 3 runs (3 to 9 atoms): 10 to 184 s each on 4 vCPUs (AMD EPYC).", "def2-TZVPD single points in PySCF, in four functionals in SMD water, and in ωB97M-V also in C-PCM and a vacuum, 5 runs (39 atoms): 1,138 to 1,825 s each on 8 vCPUs (AMD EPYC).", "def2-TZVPD single points in PySCF, in four functionals in SMD water, and in ωB97M-V also in C-PCM and a vacuum, 5 runs (3 to 28 atoms): 18 to 758 s each on 4 vCPUs (AMD EPYC)."]}